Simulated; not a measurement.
{"formula": "ZnCO3", "space_group": "R-3c", "property": "point defect", "of": {"defect": "O vacancy"}, "method": {"name": "DD-RSH-CAM supercell at one k-point, with the atoms held where r²SCAN left them after a search in PBEsol, and corrected for its size", "program": "VASP 6.6.1, with our DFT code for the band gap and the permittivities, and pydefect 0.10.1 for the correction", "known_error": "Seven anion vacancies' levels were 0.2 eV from measured ones on average."}, "notes": ["Charges from +2 to −2 were calculated, in a supercell of 110 atoms whose images lie 10.3 Å apart. There, at one mean-value k-point, away from Γ, VASP relaxed nine defect structures with PBEsol, and then, with r²SCAN, the best at each charge that the defect held. A relaxation stops, often at its first step in the second functional, once it is predicted to gain under 4 meV more in the first or 8 meV in the second, and that gain is counted. One that runs out of steps may have up to 50 meV left. The size correction (after Kumagai and Oba) uses a static permittivity of 8.9 to 10.1 by axis.", "The remaining notes are on the crystal's structure and ground state.", "The gap in r²SCAN is typically 20 to 30% too narrow, by our tests."], "caution": "Some of these results are doubtful; see the notes after them.", "values": {"host_band_gap_eV": 8.2, "stable_charges": [2, 1, 0, -1, -2], "transition_levels": [{"charges": "+2/+1", "above_valence_band_eV": 3.8, "below_conduction_band_eV": 4.4}, {"charges": "+1/0", "above_valence_band_eV": 4.11, "below_conduction_band_eV": 4.09}, {"charges": "0/-1", "above_valence_band_eV": 6.73, "below_conduction_band_eV": 1.47}, {"charges": "-1/-2", "above_valence_band_eV": 7.37, "below_conduction_band_eV": 0.83}]}, "structure": {"cell": {"a": 4.65, "c": 14.959}, "sites": [["Zn", "6b", 0, 0, 0], ["C", "6a", 0, 0, 0.25], ["O", "18e", 0.2763, 0, 0.25]], "relaxed_in": "r²SCAN", "starting_structure": "a measured one from the Crystallography Open Database"}, "ground_state": {"method": "r²SCAN", "program": "our DFT code", "energy_above_hull_meV_per_atom": 0, "magnetic_order": "none"}, "notes_on_the_results": {"notes": ["VASP then ran DD-RSH-CAM on five of the defect's structures and on the perfect cell, with the atoms held. Those are the states that were stable in r²SCAN or might become so, and the hybrid hasn't tested any other charge. The valence-band top is the perfect cell's highest level, moved by r²SCAN's step from its k-point to the true top, and the gap of 8.2 eV is DD-RSH-CAM's by our DFT code. DD-RSH-CAM's share of exact exchange falls from 100% at short range to 31% at long range, which is the inverse of the crystal's electronic permittivity, and is half way between at 0.3 Å.", "As the Fermi level rises through the gap, the defect's charge goes from +2 to +1, then 0, then −1, then −2. (+2/+1) lies 3.80 eV above the valence-band top and 4.40 eV below the conduction-band bottom. (+1/0) lies 4.11 eV above the valence-band top and 4.09 eV below the conduction-band bottom. (0/−1) lies 6.73 eV above the valence-band top and 1.47 eV below the conduction-band bottom. (−1/−2) lies 7.37 eV above the valence-band top and 0.83 eV below the conduction-band bottom.", "Counting from the valence-band top, the study from r²SCAN's energies, in HSE06's gap of 5.8 eV, has (+2/+1) at 2.26 eV; (+1/0) at 2.46 eV; (0/−1) at 4.85 eV; (−1/−2) at 5.44 eV. That puts (+2/+1) 3.57 eV, (+1/0) 3.37 eV, (0/−1) 0.97 eV and (−1/−2) 0.39 eV below HSE06's conduction-band bottom.", "At a charge of +2, its nearest C (at first 1.29 Å away) moves about 0.5 Å outwards. At a charge of +1, with one unpaired electron and 91% of the atoms' spin on one C and two O, its nearest C (at first 1.29 Å away) moves about 0.1 Å outwards. At a charge of 0, its nearest C (at first 1.29 Å away) moves about 0.2 Å inwards. At a charge of −1, with one unpaired electron and 52% of the atoms' spin on one C, its nearest C (at first 1.29 Å away) moves about 0.35 Å inwards. At a charge of −2, its nearest C (at first 1.29 Å away) moves about 0.45 Å inwards.", "At a charge of +1, DD-RSH-CAM leaves a force of 1.2 eV/Å, net of any in the perfect cell, on an atom, so that state might gain up to some tenths of an eV by relaxing.", "In the study in r²SCAN, the last electron at a charge of −2 is bound hardly more deeply, if at all, than one that traps itself in the perfect crystal, which gains 0.59 eV with its self-interaction avoided. So it may belong or pass to the host, and that charge may not be stable. In our tests on nine oxides of Zn, Cd or main-group metals, DD-RSH-CAM's gap was always wider than the measured one, by 0.7 eV on average. So this gap may be too wide, and levels may lie nearer one edge or both than is given.", "The remaining notes are on the crystal's structure and ground state.", "Learned potentials relaxed some other structures of this formula and put them higher, and DFT didn't calculate them, so one may still be lower."]}, "run_times": {"this_property": ["Our DFT code, r²SCAN DFPT permittivity and Born charges with their ground state (10 atoms, 100 k-points, further k-points of its own for the field's response): 10 s on 4 vCPUs (AMD EPYC).", "Our DFT code, RPA@r²SCAN dielectric matrix at one q-point with its ground state (10 atoms, 9 k-points, 838 empty bands, 150 eV screening cutoff): 10 s on 4 vCPUs (AMD EPYC).", "Our DFT code, DD-RSH-CAM single point (10 atoms, 4×4×4 k-mesh): 12 s on 16 vCPUs (AMD EPYC).", "Our DFT code, DD-RSH-CAM's screened stand-in single point with band energies (10 atoms, 4×4×4 k-mesh, bands at 2 k-points): 19 s on 16 vCPUs (AMD EPYC).", "Our DFT code, r²SCAN single point (10 atoms, 100 k-points): 6 s on 4 vCPUs (AMD EPYC).", "Our DFT code, HSE06 single point with band energies (10 atoms, 4×4×4 k-mesh, bands at 2 k-points): 12 s on 16 vCPUs (AMD EPYC).", "Our DFT code, r²SCAN single point with band energies (10 atoms, 200 k-points, bands at 4 k-points): 6 s on 4 vCPUs (AMD EPYC).", "Our DFT code, r²SCAN DFPT Γ-point phonons, permittivity and Born charges with their ground state (10 atoms, 100 k-points, further k-points of its own for the field's response): 12 s on 16 vCPUs (AMD EPYC).", "pydefect, finite-size charge corrections, 16 runs: 2 s each on 4 vCPUs, summing to 32 s.", "Its runs, timed or not, include those on the perfect crystal, and the semilocal search for the defect's structures."]}}